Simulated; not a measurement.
{"material": "amorphous Al₀.₆Hf₀.₄O₁.₄₆N₀.₁₆ on 4H-SiC", "family": "amorphous insulators on GaN and silicon carbide", "design": {"channel": "4H-SiC", "host": "Al", "guest": "Hf", "share": 0.4, "nitrogen": 0.1}, "what": "one periodic stack of amorphous Al₀.₆Hf₀.₄O₁.₄₆N₀.₁₆ and 4H-SiC(0001), with two interfaces", "formula": "Al24Hf16C120H24N8O68Si120", "method": "Quenched from the melt with the learned potential PET-MAD, and partly relaxed in r²SCAN with the channel's inner planes held. The barriers use this stack's line-up, HSE06 edges for the channel, and dielectric-dependent PBE0 edges for the vibrating glass. The channel is two mirrored halves, whose backs are capped with hydrogen and face each other across a gap.", "check_against_measurements": {"summary": "Barriers for holes were compared with 18 photoemission values from three groups, mostly of simple oxides on GaN. A change of insulator within one group's values was 0.63 eV off, against 1.03 eV for predicting no change, but among the metal oxides alone it was hardly better than predicting no change. Barriers for electrons failed the same check (1.6 eV off, no better than no change), and oxynitrides, the interface's own dipole and the other properties are unchecked.", "properties": {"barrier for holes": {"bar": "missed, with an error in a change of 0.63 eV, where 0.5 was allowed and predicting no change gives 1.03", "least_change_taken_as_resolved": "0.65 eV"}}, "failed": {"barrier for electrons": "an error in a change of 1.63 eV, against a bar of 0.50 and 1.60 for predicting no change"}}, "known_limit": "Against 12 measured cases on GaN and SiC, ten of this method's conduction edges were within about 0.8 eV, as often high as low. MgO's was about 3 eV too low, and that of an oxide of Al and Ti 1.5 eV too high. So a change in the barrier for electrons between insulators was no better than predicting none.", "caveats": ["By our own rule, a cell is partly crystallised if its cations' strongest Bragg peak is over half a perfect crystal's. Glassy ones have 0.15 to 0.4 of it, and some lie between.", "The hybrid's gaps of these glasses can miss those of real films by about 2 eV either way. Silica's is 9.9 eV against a measured 8.9 (Afanas'ev and Stesmans, 2000), and MgO's barriers on GaN are 2.3 eV for holes and 0.1 for electrons, against a measured 1.2 and 2.8 (Supardan and colleagues, 2019)."], "against_photoemission": "This very pair wasn't compared. In the check's Al₂Hf₂O₇ on 4H-SiC, the insulator's conduction edge over the channel's valence edge is 0.24 eV below one group's measured value, and the barrier for holes is 1.01 eV above one group's measured value. Nitrogen moves the valence edge, and this design may miss by another amount.", "quench_ps": 13.8, "partly_crystallised": false, "strongest_bragg_peak_of_the_cations": 0.211, "barriers_ev": {"electrons": 0.697, "holes": 2.274}, "r2scan_gap_at_one_k_point_ev": 2.672, "largest_force_left_ev_angstrom": 0.097, "structure_from_learned_potential": {"lattice_angstrom": [[9.228, 5.328, 0.0], [-9.228, 5.328, 0.0], [0.0, 0.0, 45.452]], "sites_fractional": [["Si", 0.9977, 0.5037, 0.6006], ["Si", 0.1642, 0.8361, 0.6039], ["Si", 0.9977, 0.999, 0.6041], ["Si", 0.1632, 0.3368, 0.6047], ["Si", 0.3345, 0.6716, 0.6022], ["Si", 0.3326, 0.1724, 0.6011], ["Si", 0.4959, 0.4997, 0.6021], ["Si", 0.6662, 0.8323, 0.6028], ["Si", 0.4989, 0.0011, 0.6026], ["Si", 0.6645, 0.3336, 0.6014], ["Si", 0.834, 0.6637, 0.6044], ["Si", 0.8297, 0.1673, 0.6055], ["C", 0.1674, 0.6716, 0.5891], ["C", 0.3313, 0.0022, 0.5897], ["C", 0.1613, 0.1681, 0.5898], ["C", 0.3292, 0.4999, 0.5891], ["C", 0.5023, 0.8357, 0.5884], ["C", 0.4992, 0.3366, 0.5879], ["C", 0.6662, 0.6658, 0.59], ["C", 0.8324, 0.0011, 0.5908], ["C", 0.6667, 0.167, 0.5889], ["C", 0.8309, 0.5004, 0.5878], ["C", 0.9977, 0.8343, 0.5896], ["C", 0.9971, 0.3331, 0.5902], ["Si", 0.1671, 0.6681, 0.5475], ["Si", 0.3327, 1.0, 0.5478], ["Si", 0.1651, 0.1668, 0.5478], ["Si", 0.3321, 0.4994, 0.5476], ["Si", 0.5008, 0.8338, 0.5473], ["Si", 0.5, 0.3342, 0.5469], ["Si", 0.6668, 0.6664, 0.5479], ["Si", 0.8331, 0.0003, 0.5481], ["Si", 0.6673, 0.1666, 0.5477], ["Si", 0.8327, 0.5003, 0.547], ["Si", 0.9995, 0.8336, 0.5479], ["Si", 0.9993, 0.3326, 0.548], ["C", 0.1667, 0.5, 0.5338], ["C", 0.3333, 0.8333, 0.5338], ["C", 0.1667, 1.0, 0.5338], ["C", 0.3333, 0.3333, 0.5338], ["C", 0.5, 0.6667, 0.5338], ["C", 0.5, 0.1667, 0.5338], ["C", 0.6667, 0.5, 0.5338], ["C", 0.8333, 0.8333, 0.5338], ["C", 0.6667, 1.0, 0.5338], ["C", 0.8333, 0.3333, 0.5338], ["C", 0.0, 0.6667, 0.5338], ["C", 0.0, 0.1667, 0.5338], ["Si", 0.1667, 0.5, 0.4921], ["Si", 0.3333, 0.8333, 0.4921], ["Si", 0.1667, 1.0, 0.4921], ["Si", 0.3333, 0.3333, 0.4921], ["Si", 0.5, 0.6667, 0.4921], ["Si", 0.5, 0.1667, 0.4921], ["Si", 0.6667, 0.5, 0.4921], ["Si", 0.8333, 0.8333, 0.4921], ["Si", 0.6667, 1.0, 0.4921], ["Si", 0.8333, 0.3333, 0.4921], ["Si", 0.0, 0.6667, 0.4921], ["Si", 0.0, 0.1667, 0.4921], ["C", 0.1667, 0.6667, 0.4783], ["C", 0.3333, 0.0, 0.4783], ["C", 0.1667, 0.1667, 0.4783], ["C", 0.3333, 0.5, 0.4783], ["C", 0.5, 0.8333, 0.4783], ["C", 0.5, 0.3333, 0.4783], ["C", 0.6667, 0.6667, 0.4783], ["C", 0.8333, 0.0, 0.4783], ["C", 0.6667, 0.1667, 0.4783], ["C", 0.8333, 0.5, 0.4783], ["C", 0.0, 0.8333, 0.4783], ["C", 0.0, 0.3333, 0.4783], ["Si", 0.1667, 0.6667, 0.4367], ["Si", 0.3333, 0.0, 0.4367], ["Si", 0.1667, 0.1667, 0.4367], ["Si", 0.3333, 0.5, 0.4367], ["Si", 0.5, 0.8333, 0.4367], ["Si", 0.5, 0.3333, 0.4367], ["Si", 0.6667, 0.6667, 0.4367], ["Si", 0.8333, 0.0, 0.4367], ["Si", 0.6667, 0.1667, 0.4367], ["Si", 0.8333, 0.5, 0.4367], ["Si", 0.0, 0.8333, 0.4367], ["Si", 0.0, 0.3333, 0.4367], ["C", 1.0, 0.5, 0.423], ["C", 0.1667, 0.8333, 0.423], ["C", 0.0, 0.0, 0.423], ["C", 0.1667, 0.3333, 0.423], ["C", 0.3333, 0.6667, 0.423], ["C", 0.3333, 0.1667, 0.423], ["C", 0.5, 0.5, 0.423], ["C", 0.6667, 0.8333, 0.423], ["C", 0.5, 1.0, 0.423], ["C", 0.6667, 0.3333, 0.423], ["C", 0.8333, 0.6667, 0.423], ["C", 0.8333, 0.1667, 0.423], ["Si", 1.0, 0.5, 0.3813], ["Si", 0.1667, 0.8333, 0.3813], ["Si", 0.0, 0.0, 0.3813], ["Si", 0.1667, 0.3333, 0.3813], ["Si", 0.3333, 0.6667, 0.3813], ["Si", 0.3333, 0.1667, 0.3813], ["Si", 0.5, 0.5, 0.3813], ["Si", 0.6667, 0.8333, 0.3813], ["Si", 0.5, 1.0, 0.3813], ["Si", 0.6667, 0.3333, 0.3813], ["Si", 0.8333, 0.6667, 0.3813], ["Si", 0.8333, 0.1667, 0.3813], ["C", 0.1667, 0.6667, 0.3675], ["C", 0.3333, 0.0, 0.3675], ["C", 0.1667, 0.1667, 0.3675], ["C", 0.3333, 0.5, 0.3675], ["C", 0.5, 0.8333, 0.3675], ["C", 0.5, 0.3333, 0.3675], ["C", 0.6667, 0.6667, 0.3675], ["C", 0.8333, 0.0, 0.3675], ["C", 0.6667, 0.1667, 0.3675], ["C", 0.8333, 0.5, 0.3675], ["C", 0.0, 0.8333, 0.3675], ["C", 0.0, 0.3333, 0.3675], ["H", 0.1667, 0.6667, 0.3439], ["H", 0.3333, 0.0, 0.3439], ["H", 0.1667, 0.1667, 0.3439], ["H", 0.3333, 0.5, 0.3439], ["H", 0.5, 0.8333, 0.3439], ["H", 0.5, 0.3333, 0.3439], ["H", 0.6667, 0.6667, 0.3439], ["H", 0.8333, 0.0, 0.3439], ["H", 0.6667, 0.1667, 0.3439], ["H", 0.8333, 0.5, 0.3439], ["H", 0.0, 0.8333, 0.3439], ["H", 0.0, 0.3333, 0.3439], ["Si", 0.9992, 0.5031, 0.9992], ["Si", 0.1718, 0.8389, 0.9997], ["Si", 1.0, 0.0033, 0.9989], ["Si", 0.1672, 0.3364, 0.0002], ["Si", 0.3332, 0.6742, 0.998], ["Si", 0.3347, 0.1703, 0.0002], ["Si", 0.4972, 0.5028, 0.0014], ["Si", 0.6669, 0.8357, 0.0002], ["Si", 0.5036, 0.0042, 0.0007], ["Si", 0.666, 0.3406, 0.0001], ["Si", 0.8339, 0.6701, 0.0015], ["Si", 0.8336, 0.171, 0.9983], ["C", 0.1663, 0.6702, 0.0132], ["C", 0.3367, 0.0044, 0.0142], ["C", 0.1664, 0.1686, 0.0136], ["C", 0.3326, 0.5057, 0.0135], ["C", 0.5012, 0.8364, 0.014], ["C", 0.4989, 0.337, 0.0143], ["C", 0.666, 0.6692, 0.0142], ["C", 0.8336, 0.0034, 0.0133], ["C", 0.6684, 0.1729, 0.013], ["C", 0.8338, 0.5039, 0.0144], ["C", 0.0024, 0.8373, 0.013], ["C", 0.9997, 0.3355, 0.0133], ["Si", 0.1667, 0.6672, 0.0549], ["Si", 0.334, 0.0006, 0.0555], ["Si", 0.1663, 0.1668, 0.0552], ["Si", 0.333, 0.5013, 0.0552], ["Si", 0.5, 0.8335, 0.0553], ["Si", 0.4997, 0.3337, 0.0556], ["Si", 0.6664, 0.6672, 0.0557], ["Si", 0.8336, 0.0011, 0.055], ["Si", 0.6673, 0.1678, 0.055], ["Si", 0.8336, 0.5006, 0.0555], ["Si", 0.0007, 0.8341, 0.0551], ["Si", 0.9997, 0.3333, 0.0549], ["C", 0.1667, 0.5, 0.0691], ["C", 0.3333, 0.8333, 0.0691], ["C", 0.1667, 1.0, 0.0691], ["C", 0.3333, 0.3333, 0.0691], ["C", 0.5, 0.6667, 0.0691], ["C", 0.5, 0.1667, 0.0691], ["C", 0.6667, 0.5, 0.0691], ["C", 0.8333, 0.8333, 0.0691], ["C", 0.6667, 1.0, 0.0691], ["C", 0.8333, 0.3333, 0.0691], ["C", 0.0, 0.6667, 0.0691], ["C", 0.0, 0.1667, 0.0691], ["Si", 0.1667, 0.5, 0.1108], ["Si", 0.3333, 0.8333, 0.1108], ["Si", 0.1667, 1.0, 0.1108], ["Si", 0.3333, 0.3333, 0.1108], ["Si", 0.5, 0.6667, 0.1108], ["Si", 0.5, 0.1667, 0.1108], ["Si", 0.6667, 0.5, 0.1108], ["Si", 0.8333, 0.8333, 0.1108], ["Si", 0.6667, 1.0, 0.1108], ["Si", 0.8333, 0.3333, 0.1108], ["Si", 0.0, 0.6667, 0.1108], ["Si", 0.0, 0.1667, 0.1108], ["C", 0.1667, 0.6667, 0.1247], ["C", 0.3333, 0.0, 0.1247], ["C", 0.1667, 0.1667, 0.1247], ["C", 0.3333, 0.5, 0.1247], ["C", 0.5, 0.8333, 0.1247], ["C", 0.5, 0.3333, 0.1247], ["C", 0.6667, 0.6667, 0.1247], ["C", 0.8333, 0.0, 0.1247], ["C", 0.6667, 0.1667, 0.1247], ["C", 0.8333, 0.5, 0.1247], ["C", 0.0, 0.8333, 0.1247], ["C", 0.0, 0.3333, 0.1247], ["Si", 0.1667, 0.6667, 0.1662], ["Si", 0.3333, 0.0, 0.1662], ["Si", 0.1667, 0.1667, 0.1662], ["Si", 0.3333, 0.5, 0.1662], ["Si", 0.5, 0.8333, 0.1662], ["Si", 0.5, 0.3333, 0.1662], ["Si", 0.6667, 0.6667, 0.1662], ["Si", 0.8333, 0.0, 0.1662], ["Si", 0.6667, 0.1667, 0.1662], ["Si", 0.8333, 0.5, 0.1662], ["Si", 0.0, 0.8333, 0.1662], ["Si", 0.0, 0.3333, 0.1662], ["C", 1.0, 0.5, 0.1799], ["C", 0.1667, 0.8333, 0.1799], ["C", 0.0, 0.0, 0.1799], ["C", 0.1667, 0.3333, 0.1799], ["C", 0.3333, 0.6667, 0.1799], ["C", 0.3333, 0.1667, 0.1799], ["C", 0.5, 0.5, 0.1799], ["C", 0.6667, 0.8333, 0.1799], ["C", 0.5, 1.0, 0.1799], ["C", 0.6667, 0.3333, 0.1799], ["C", 0.8333, 0.6667, 0.1799], ["C", 0.8333, 0.1667, 0.1799], ["Si", 1.0, 0.5, 0.2216], ["Si", 0.1667, 0.8333, 0.2216], ["Si", 0.0, 0.0, 0.2216], ["Si", 0.1667, 0.3333, 0.2216], ["Si", 0.3333, 0.6667, 0.2216], ["Si", 0.3333, 0.1667, 0.2216], ["Si", 0.5, 0.5, 0.2216], ["Si", 0.6667, 0.8333, 0.2216], ["Si", 0.5, 1.0, 0.2216], ["Si", 0.6667, 0.3333, 0.2216], ["Si", 0.8333, 0.6667, 0.2216], ["Si", 0.8333, 0.1667, 0.2216], ["C", 0.1667, 0.6667, 0.2355], ["C", 0.3333, 0.0, 0.2355], ["C", 0.1667, 0.1667, 0.2355], ["C", 0.3333, 0.5, 0.2355], ["C", 0.5, 0.8333, 0.2355], ["C", 0.5, 0.3333, 0.2355], ["C", 0.6667, 0.6667, 0.2355], ["C", 0.8333, 0.0, 0.2355], ["C", 0.6667, 0.1667, 0.2355], ["C", 0.8333, 0.5, 0.2355], ["C", 0.0, 0.8333, 0.2355], ["C", 0.0, 0.3333, 0.2355], ["H", 0.1667, 0.6667, 0.259], ["H", 0.3333, 0.0, 0.259], ["H", 0.1667, 0.1667, 0.259], ["H", 0.3333, 0.5, 0.259], ["H", 0.5, 0.8333, 0.259], ["H", 0.5, 0.3333, 0.259], ["H", 0.6667, 0.6667, 0.259], ["H", 0.8333, 0.0, 0.259], ["H", 0.6667, 0.1667, 0.259], ["H", 0.8333, 0.5, 0.259], ["H", 0.0, 0.8333, 0.259], ["H", 0.0, 0.3333, 0.259], ["O", 0.495, 0.5044, 0.9641], ["Hf", 0.4678, 0.0602, 0.8176], ["Al", 0.1084, 0.942, 0.6649], ["Hf", 0.5126, 0.5526, 0.8841], ["Hf", 0.7682, 0.2812, 0.7651], ["O", 0.9659, 0.4476, 0.7699], ["O", 0.6632, 0.3628, 0.9645], ["O", 0.5788, 0.1777, 0.6871], ["O", 0.8443, 0.4557, 0.6817], ["O", 0.3653, 0.1039, 0.7428], ["O", 0.6758, 0.8425, 0.9636], ["O", 0.4978, 0.4532, 0.803], ["O", 0.0128, 0.8634, 0.9097], ["O", 0.1956, 0.487, 0.8532], ["O", 0.1977, 0.859, 0.9637], ["Hf", 0.8363, 0.8238, 0.9324], ["O", 0.9958, 0.5121, 0.636], ["N", 0.6154, 0.2622, 0.7976], ["Al", 0.8892, 0.3502, 0.9399], ["O", 0.7998, 0.3903, 0.8456], ["O", 0.9498, 0.8594, 0.7493], ["O", 0.1581, 0.2501, 0.8106], ["O", 0.7117, 0.6582, 0.7156], ["Al", 0.9826, 0.1522, 0.9372], ["Al", 0.3988, 0.0809, 0.7032], ["O", 0.3295, 0.199, 0.6361], ["O", 0.256, 0.0847, 0.6844], ["O", 0.8124, 0.9905, 0.9181], ["O", 0.9134, 0.9789, 0.6972], ["Al", 0.2378, 0.3629, 0.7356], ["Al", 0.9918, 0.1621, 0.7892], ["O", 0.014, 0.3217, 0.9185], ["O", 0.8478, 0.6573, 0.8013], ["Al", 0.8638, 0.8118, 0.7829], ["O", 0.1815, 0.2754, 0.7012], ["N", 0.69, 0.6017, 0.9125], ["Hf", 0.3264, 0.3218, 0.6672], ["N", 0.0002, 0.0004, 0.9607], ["Al", 0.3538, 0.8531, 0.9432], ["O", 0.2158, 0.5129, 0.7369], ["Hf", 0.1838, 0.0321, 0.9366], ["O", 0.6428, 0.0759, 0.8457], ["Al", 0.6609, 0.3581, 0.6731], ["O", 0.5106, 0.9928, 0.9643], ["O", 0.9761, 0.9923, 0.8001], ["Hf", 0.7, 0.4784, 0.8175], ["Al", 0.8265, 0.2341, 0.8392], ["O", 0.0693, 0.211, 0.7525], ["Hf", 0.2952, 0.6849, 0.708], ["O", 0.4988, 0.9989, 0.6379], ["Al", 0.8867, 0.8046, 0.7145], ["O", 0.668, 0.8217, 0.6406], ["O", 0.6519, 0.324, 0.6364], ["Al", 0.9979, 0.1487, 0.7156], ["O", 0.4817, 0.5053, 0.639], ["O", 0.6592, 0.5288, 0.8567], ["O", 0.7, 0.098, 0.7443], ["O", 0.5249, 0.7229, 0.8639], ["Al", 0.1491, 0.5692, 0.7672], ["O", 0.5227, 0.3865, 0.6887], ["O", 0.8128, 0.6664, 0.965], ["O", 0.3588, 0.3752, 0.8615], ["Hf", 0.1341, 0.3277, 0.8843], ["Al", 0.6576, 0.5084, 0.9481], ["O", 0.6792, 0.7643, 0.7836], ["Al", 0.3272, 0.5105, 0.9487], ["O", 0.4025, 0.5951, 0.6878], ["N", 0.8257, 0.1585, 0.6447], ["O", 0.9566, 0.2231, 0.8604], ["O", 0.6454, 0.3727, 0.7447], ["Al", 0.5894, 0.9513, 0.7214], ["O", 0.5251, 0.9099, 0.9157], ["Hf", 0.5261, 0.9031, 0.8726], ["O", 0.1382, 0.9935, 0.8516], ["Al", 0.5915, 0.4813, 0.7225], ["O", 0.9837, 0.4942, 0.9639], ["O", 0.3326, 0.167, 0.9643], ["O", 0.149, 0.836, 0.6401], ["O", 0.1807, 0.3454, 0.9642], ["Hf", 0.3037, 0.4469, 0.8251], ["Al", 0.9721, 0.6341, 0.664], ["Hf", 0.4567, 0.279, 0.7713], ["O", 0.1165, 0.5924, 0.6841], ["O", 0.9234, 0.2508, 0.7038], ["Al", 0.4922, 0.6678, 0.6549], ["O", 0.1617, 0.344, 0.6422], ["Al", 0.8189, 0.9829, 0.6629], ["O", 0.7925, 0.3823, 0.9129], ["Hf", 0.4944, 0.6399, 0.7671], ["O", 0.3015, 0.5779, 0.7908], ["O", 0.2886, 0.9321, 0.9134], ["Hf", 0.1549, 0.859, 0.8776], ["Hf", 0.9903, 0.3758, 0.6698], ["O", 0.3562, 0.6842, 0.6373], ["O", 0.3579, 0.9057, 0.8538], ["O", 0.5051, 0.7718, 0.7366], ["Al", 0.671, 0.9899, 0.9436], ["O", 0.0139, 0.6558, 0.8738], ["N", 0.335, 0.6794, 0.9601], ["Hf", 0.8134, 0.5171, 0.8832], ["O", 0.3194, 0.1191, 0.8038], ["O", 0.2006, 0.7359, 0.7512], ["Al", 0.6372, 0.0859, 0.6626], ["O", 0.9895, 0.9913, 0.6419], ["O", 0.8458, 0.6546, 0.6396], ["Al", 0.1475, 0.0754, 0.8189], ["O", 0.3399, 0.4916, 0.9109], ["N", 0.8281, 0.1683, 0.9598], ["O", 0.43, 0.9409, 0.7846], ["N", 0.4265, 0.4316, 0.746], ["O", 0.858, 0.2025, 0.8007], ["N", 0.3997, 0.9146, 0.7128], ["Al", 0.3347, 0.9189, 0.7514], ["O", 0.6644, 0.965, 0.6857], ["O", 0.0009, 0.7874, 0.6877], ["O", 0.1358, 0.1661, 0.9126]]}, "structure_after_r2scan": {"lattice_angstrom": [[9.228, 5.328, 0.0], [-9.228, 5.328, 0.0], [0.0, 0.0, 45.452]], "sites_fractional": [["Si", 0.9971, 0.4999, 0.6007], ["Si", 0.1617, 0.8301, 0.6039], ["Si", 0.9974, 0.9943, 0.6041], ["Si", 0.163, 0.3341, 0.6046], ["Si", 0.3344, 0.6685, 0.6023], ["Si", 0.3329, 0.1713, 0.6028], ["Si", 0.4973, 0.4979, 0.6011], ["Si", 0.666, 0.8293, 0.602], ["Si", 0.4979, 0.997, 0.6028], ["Si", 0.6637, 0.3292, 0.6012], ["Si", 0.8309, 0.6593, 0.6035], ["Si", 0.8285, 0.1622, 0.6054], ["C", 0.1669, 0.6676, 0.5891], ["C", 0.3301, 0.9998, 0.5907], ["C", 0.1617, 0.1651, 0.5905], ["C", 0.3292, 0.4973, 0.589], ["C", 0.5014, 0.8328, 0.5883], ["C", 0.4987, 0.3333, 0.5881], ["C", 0.6659, 0.6637, 0.5891], ["C", 0.8329, 0.9979, 0.5905], ["C", 0.6655, 0.163, 0.5889], ["C", 0.8302, 0.4965, 0.5877], ["C", 0.9966, 0.8303, 0.5894], ["C", 0.9963, 0.3299, 0.5903], ["Si", 0.1671, 0.6674, 0.5475], ["Si", 0.3325, 0.0, 0.5482], ["Si", 0.1653, 0.1663, 0.5481], ["Si", 0.3319, 0.499, 0.5475], ["Si", 0.5006, 0.8334, 0.5473], ["Si", 0.4997, 0.3333, 0.5471], ["Si", 0.6668, 0.6661, 0.5474], ["Si", 0.8332, 0.9998, 0.548], ["Si", 0.6671, 0.1659, 0.5477], ["Si", 0.8326, 0.4995, 0.547], ["Si", 0.9993, 0.8329, 0.5479], ["Si", 0.999, 0.332, 0.548], ["C", 0.1667, 0.5, 0.5338], ["C", 0.3333, 0.8333, 0.5338], ["C", 0.1667, 1.0, 0.5338], ["C", 0.3333, 0.3333, 0.5338], ["C", 0.5, 0.6667, 0.5338], ["C", 0.5, 0.1667, 0.5338], ["C", 0.6667, 0.5, 0.5338], ["C", 0.8333, 0.8333, 0.5338], ["C", 0.6667, 1.0, 0.5338], ["C", 0.8333, 0.3333, 0.5338], ["C", 0.0, 0.6667, 0.5338], ["C", 0.0, 0.1667, 0.5338], ["Si", 0.1667, 0.5, 0.4921], ["Si", 0.3333, 0.8333, 0.4921], ["Si", 0.1667, 1.0, 0.4921], ["Si", 0.3333, 0.3333, 0.4921], ["Si", 0.5, 0.6667, 0.4921], ["Si", 0.5, 0.1667, 0.4921], ["Si", 0.6667, 0.5, 0.4921], ["Si", 0.8333, 0.8333, 0.4921], ["Si", 0.6667, 1.0, 0.4921], ["Si", 0.8333, 0.3333, 0.4921], ["Si", 0.0, 0.6667, 0.4921], ["Si", 0.0, 0.1667, 0.4921], ["C", 0.1667, 0.6667, 0.4783], ["C", 0.3333, 0.0, 0.4783], ["C", 0.1667, 0.1667, 0.4783], ["C", 0.3333, 0.5, 0.4783], ["C", 0.5, 0.8333, 0.4783], ["C", 0.5, 0.3333, 0.4783], ["C", 0.6667, 0.6667, 0.4783], ["C", 0.8333, 0.0, 0.4783], ["C", 0.6667, 0.1667, 0.4783], ["C", 0.8333, 0.5, 0.4783], ["C", 0.0, 0.8333, 0.4783], ["C", 0.0, 0.3333, 0.4783], ["Si", 0.1667, 0.6667, 0.4367], ["Si", 0.3333, 0.0, 0.4367], ["Si", 0.1667, 0.1667, 0.4367], ["Si", 0.3333, 0.5, 0.4367], ["Si", 0.5, 0.8333, 0.4367], ["Si", 0.5, 0.3333, 0.4367], ["Si", 0.6667, 0.6667, 0.4367], ["Si", 0.8333, 0.0, 0.4367], ["Si", 0.6667, 0.1667, 0.4367], ["Si", 0.8333, 0.5, 0.4367], ["Si", 0.0, 0.8333, 0.4367], ["Si", 0.0, 0.3333, 0.4367], ["C", 1.0, 0.5, 0.423], ["C", 0.1667, 0.8333, 0.423], ["C", 0.0, 0.0, 0.423], ["C", 0.1667, 0.3333, 0.423], ["C", 0.3333, 0.6667, 0.423], ["C", 0.3333, 0.1667, 0.423], ["C", 0.5, 0.5, 0.423], ["C", 0.6667, 0.8333, 0.423], ["C", 0.5, 1.0, 0.423], ["C", 0.6667, 0.3333, 0.423], ["C", 0.8333, 0.6667, 0.423], ["C", 0.8333, 0.1667, 0.423], ["Si", 1.0, 0.5, 0.3813], ["Si", 0.1667, 0.8333, 0.3813], ["Si", 0.0, 0.0, 0.3813], ["Si", 0.1667, 0.3333, 0.3813], ["Si", 0.3333, 0.6667, 0.3813], ["Si", 0.3333, 0.1667, 0.3813], ["Si", 0.5, 0.5, 0.3813], ["Si", 0.6667, 0.8333, 0.3813], ["Si", 0.5, 1.0, 0.3813], ["Si", 0.6667, 0.3333, 0.3813], ["Si", 0.8333, 0.6667, 0.3813], ["Si", 0.8333, 0.1667, 0.3813], ["C", 0.1667, 0.6667, 0.3675], ["C", 0.3333, 0.0, 0.3675], ["C", 0.1667, 0.1667, 0.3675], ["C", 0.3333, 0.5, 0.3675], ["C", 0.5, 0.8333, 0.3675], ["C", 0.5, 0.3333, 0.3675], ["C", 0.6667, 0.6667, 0.3675], ["C", 0.8333, 0.0, 0.3675], ["C", 0.6667, 0.1667, 0.3675], ["C", 0.8333, 0.5, 0.3675], ["C", 0.0, 0.8333, 0.3675], ["C", 0.0, 0.3333, 0.3675], ["H", 0.1667, 0.6667, 0.3439], ["H", 0.3333, 0.0, 0.3439], ["H", 0.1667, 0.1667, 0.3439], ["H", 0.3333, 0.5, 0.3439], ["H", 0.5, 0.8333, 0.3439], ["H", 0.5, 0.3333, 0.3439], ["H", 0.6667, 0.6667, 0.3439], ["H", 0.8333, 0.0, 0.3439], ["H", 0.6667, 0.1667, 0.3439], ["H", 0.8333, 0.5, 0.3439], ["H", 0.0, 0.8333, 0.3439], ["H", 0.0, 0.3333, 0.3439], ["Si", 0.9995, 0.4999, 0.9991], ["Si", 0.1729, 0.836, 0.0001], ["Si", 0.0017, 0.0001, 0.999], ["Si", 0.169, 0.3341, 0.0003], ["Si", 0.3341, 0.6706, 0.998], ["Si", 0.336, 0.1682, 0.0005], ["Si", 0.4991, 0.5005, 0.0017], ["Si", 0.6685, 0.8332, 0.0004], ["Si", 0.5051, 0.0019, 0.0008], ["Si", 0.667, 0.3378, 0.0002], ["Si", 0.8348, 0.6677, 0.0018], ["Si", 0.8358, 0.1681, 0.9985], ["C", 0.1669, 0.6671, 0.0131], ["C", 0.3381, 0.0024, 0.0142], ["C", 0.1676, 0.1666, 0.0136], ["C", 0.3341, 0.5031, 0.0136], ["C", 0.5021, 0.8339, 0.0139], ["C", 0.5001, 0.3348, 0.0144], ["C", 0.6671, 0.6671, 0.0144], ["C", 0.8352, 0.001, 0.0133], ["C", 0.6699, 0.1708, 0.0129], ["C", 0.8349, 0.5016, 0.0143], ["C", 0.0035, 0.8346, 0.0131], ["C", 0.0015, 0.3337, 0.0133], ["Si", 0.1666, 0.6665, 0.0548], ["Si", 0.3343, 0.0003, 0.0555], ["Si", 0.1663, 0.1664, 0.0552], ["Si", 0.3332, 0.5009, 0.0553], ["Si", 0.5, 0.8329, 0.0552], ["Si", 0.4997, 0.3333, 0.0557], ["Si", 0.6663, 0.6668, 0.0558], ["Si", 0.8339, 0.0006, 0.055], ["Si", 0.6675, 0.1675, 0.055], ["Si", 0.8338, 0.5002, 0.0555], ["Si", 0.0009, 0.8336, 0.0552], ["Si", 0.9999, 0.333, 0.0549], ["C", 0.1667, 0.5, 0.0691], ["C", 0.3333, 0.8333, 0.0691], ["C", 0.1667, 1.0, 0.0691], ["C", 0.3333, 0.3333, 0.0691], ["C", 0.5, 0.6667, 0.0691], ["C", 0.5, 0.1667, 0.0691], ["C", 0.6667, 0.5, 0.0691], ["C", 0.8333, 0.8333, 0.0691], ["C", 0.6667, 1.0, 0.0691], ["C", 0.8333, 0.3333, 0.0691], ["C", 0.0, 0.6667, 0.0691], ["C", 0.0, 0.1667, 0.0691], ["Si", 0.1667, 0.5, 0.1108], ["Si", 0.3333, 0.8333, 0.1108], ["Si", 0.1667, 1.0, 0.1108], ["Si", 0.3333, 0.3333, 0.1108], ["Si", 0.5, 0.6667, 0.1108], ["Si", 0.5, 0.1667, 0.1108], ["Si", 0.6667, 0.5, 0.1108], ["Si", 0.8333, 0.8333, 0.1108], ["Si", 0.6667, 1.0, 0.1108], ["Si", 0.8333, 0.3333, 0.1108], ["Si", 0.0, 0.6667, 0.1108], ["Si", 0.0, 0.1667, 0.1108], ["C", 0.1667, 0.6667, 0.1247], ["C", 0.3333, 0.0, 0.1247], ["C", 0.1667, 0.1667, 0.1247], ["C", 0.3333, 0.5, 0.1247], ["C", 0.5, 0.8333, 0.1247], ["C", 0.5, 0.3333, 0.1247], ["C", 0.6667, 0.6667, 0.1247], ["C", 0.8333, 0.0, 0.1247], ["C", 0.6667, 0.1667, 0.1247], ["C", 0.8333, 0.5, 0.1247], ["C", 0.0, 0.8333, 0.1247], ["C", 0.0, 0.3333, 0.1247], ["Si", 0.1667, 0.6667, 0.1662], ["Si", 0.3333, 0.0, 0.1662], ["Si", 0.1667, 0.1667, 0.1662], ["Si", 0.3333, 0.5, 0.1662], ["Si", 0.5, 0.8333, 0.1662], ["Si", 0.5, 0.3333, 0.1662], ["Si", 0.6667, 0.6667, 0.1662], ["Si", 0.8333, 0.0, 0.1662], ["Si", 0.6667, 0.1667, 0.1662], ["Si", 0.8333, 0.5, 0.1662], ["Si", 0.0, 0.8333, 0.1662], ["Si", 0.0, 0.3333, 0.1662], ["C", 1.0, 0.5, 0.1799], ["C", 0.1667, 0.8333, 0.1799], ["C", 0.0, 0.0, 0.1799], ["C", 0.1667, 0.3333, 0.1799], ["C", 0.3333, 0.6667, 0.1799], ["C", 0.3333, 0.1667, 0.1799], ["C", 0.5, 0.5, 0.1799], ["C", 0.6667, 0.8333, 0.1799], ["C", 0.5, 1.0, 0.1799], ["C", 0.6667, 0.3333, 0.1799], ["C", 0.8333, 0.6667, 0.1799], ["C", 0.8333, 0.1667, 0.1799], ["Si", 1.0, 0.5, 0.2216], ["Si", 0.1667, 0.8333, 0.2216], ["Si", 0.0, 0.0, 0.2216], ["Si", 0.1667, 0.3333, 0.2216], ["Si", 0.3333, 0.6667, 0.2216], ["Si", 0.3333, 0.1667, 0.2216], ["Si", 0.5, 0.5, 0.2216], ["Si", 0.6667, 0.8333, 0.2216], ["Si", 0.5, 1.0, 0.2216], ["Si", 0.6667, 0.3333, 0.2216], ["Si", 0.8333, 0.6667, 0.2216], ["Si", 0.8333, 0.1667, 0.2216], ["C", 0.1667, 0.6667, 0.2355], ["C", 0.3333, 0.0, 0.2355], ["C", 0.1667, 0.1667, 0.2355], ["C", 0.3333, 0.5, 0.2355], ["C", 0.5, 0.8333, 0.2355], ["C", 0.5, 0.3333, 0.2355], ["C", 0.6667, 0.6667, 0.2355], ["C", 0.8333, 0.0, 0.2355], ["C", 0.6667, 0.1667, 0.2355], ["C", 0.8333, 0.5, 0.2355], ["C", 0.0, 0.8333, 0.2355], ["C", 0.0, 0.3333, 0.2355], ["H", 0.1667, 0.6667, 0.259], ["H", 0.3333, 0.0, 0.259], ["H", 0.1667, 0.1667, 0.259], ["H", 0.3333, 0.5, 0.259], ["H", 0.5, 0.8333, 0.259], ["H", 0.5, 0.3333, 0.259], ["H", 0.6667, 0.6667, 0.259], ["H", 0.8333, 0.0, 0.259], ["H", 0.6667, 0.1667, 0.259], ["H", 0.8333, 0.5, 0.259], ["H", 0.0, 0.8333, 0.259], ["H", 0.0, 0.3333, 0.259], ["O", 0.4979, 0.5017, 0.9642], ["Hf", 0.4753, 0.0356, 0.8183], ["Al", 0.0996, 0.9208, 0.6657], ["Hf", 0.5205, 0.5358, 0.8842], ["Hf", 0.7793, 0.2585, 0.7652], ["O", 0.9779, 0.4244, 0.7703], ["O", 0.664, 0.3582, 0.9646], ["O", 0.5776, 0.1589, 0.6873], ["O", 0.8401, 0.4411, 0.6814], ["O", 0.3707, 0.077, 0.7436], ["O", 0.6799, 0.8387, 0.9637], ["O", 0.5084, 0.4285, 0.8032], ["O", 0.0194, 0.8554, 0.9101], ["O", 0.2082, 0.4716, 0.8518], ["O", 0.2007, 0.8547, 0.9641], ["Hf", 0.8425, 0.8184, 0.9323], ["O", 0.9944, 0.5062, 0.6363], ["N", 0.6246, 0.2369, 0.7978], ["Al", 0.8956, 0.3414, 0.9399], ["O", 0.8112, 0.3702, 0.8459], ["O", 0.9587, 0.8393, 0.75], ["O", 0.1664, 0.2269, 0.8101], ["O", 0.7095, 0.6379, 0.7215], ["Al", 0.99, 0.1466, 0.9373], ["Al", 0.3956, 0.0518, 0.7032], ["O", 0.3322, 0.2043, 0.6381], ["O", 0.2488, 0.0426, 0.6856], ["O", 0.8174, 0.9842, 0.918], ["O", 0.9141, 0.9596, 0.6975], ["Al", 0.2453, 0.3364, 0.7365], ["Al", 0.9984, 0.1356, 0.7892], ["O", 0.0212, 0.3151, 0.918], ["O", 0.8569, 0.6332, 0.8019], ["Al", 0.8734, 0.7885, 0.7837], ["O", 0.1922, 0.2563, 0.7014], ["N", 0.6981, 0.5903, 0.9123], ["Hf", 0.3382, 0.3413, 0.6672], ["N", 0.0044, 0.995, 0.9606], ["Al", 0.3596, 0.847, 0.9438], ["O", 0.2257, 0.4876, 0.7372], ["Hf", 0.1902, 0.0247, 0.9371], ["O", 0.6533, 0.0581, 0.846], ["Al", 0.6561, 0.3374, 0.6728], ["O", 0.5145, 0.9892, 0.9643], ["O", 0.9854, 0.9681, 0.8009], ["Hf", 0.7089, 0.4538, 0.818], ["Al", 0.8361, 0.2136, 0.8392], ["O", 0.074, 0.1859, 0.7523], ["Hf", 0.2976, 0.6618, 0.7091], ["O", 0.4991, 0.9888, 0.638], ["Al", 0.8852, 0.7842, 0.716], ["O", 0.6697, 0.8167, 0.6398], ["O", 0.6512, 0.3149, 0.6362], ["Al", 0.0066, 0.1318, 0.7149], ["O", 0.4894, 0.5075, 0.6379], ["O", 0.6609, 0.4993, 0.8572], ["O", 0.7091, 0.0741, 0.7445], ["O", 0.5418, 0.7106, 0.8648], ["Al", 0.1619, 0.5448, 0.7678], ["O", 0.5293, 0.3783, 0.6885], ["O", 0.8144, 0.6636, 0.9653], ["O", 0.364, 0.3551, 0.8621], ["Hf", 0.1437, 0.317, 0.8843], ["Al", 0.6604, 0.5044, 0.9487], ["O", 0.6895, 0.7436, 0.7846], ["Al", 0.3317, 0.5053, 0.9486], ["O", 0.4031, 0.5701, 0.6858], ["N", 0.8237, 0.1469, 0.6445], ["O", 0.9681, 0.2064, 0.8602], ["O", 0.6546, 0.3477, 0.7449], ["Al", 0.5957, 0.9289, 0.7217], ["O", 0.5305, 0.9, 0.9161], ["Hf", 0.5395, 0.8886, 0.8734], ["O", 0.147, 0.9733, 0.8522], ["Al", 0.5988, 0.4549, 0.7235], ["O", 0.9836, 0.4871, 0.9637], ["O", 0.3344, 0.1636, 0.9645], ["O", 0.1378, 0.8183, 0.6399], ["O", 0.1836, 0.3418, 0.9642], ["Hf", 0.3137, 0.4233, 0.8245], ["Al", 0.9551, 0.6173, 0.6621], ["Hf", 0.4649, 0.2525, 0.7718], ["O", 0.1206, 0.569, 0.6857], ["O", 0.9339, 0.2353, 0.7029], ["Al", 0.4964, 0.6661, 0.6539], ["O", 0.1613, 0.3431, 0.6422], ["Al", 0.8236, 0.9732, 0.6624], ["O", 0.7902, 0.3584, 0.9126], ["Hf", 0.5109, 0.6181, 0.766], ["O", 0.318, 0.5569, 0.7902], ["O", 0.296, 0.9248, 0.9141], ["Hf", 0.1613, 0.8422, 0.8791], ["Hf", 0.9896, 0.3649, 0.6697], ["O", 0.3576, 0.6799, 0.6375], ["O", 0.3681, 0.8868, 0.8556], ["O", 0.5134, 0.7481, 0.7359], ["Al", 0.6766, 0.9854, 0.9437], ["O", 0.0217, 0.6377, 0.8764], ["N", 0.3373, 0.6733, 0.96], ["Hf", 0.819, 0.4967, 0.8835], ["O", 0.3291, 0.0964, 0.805], ["O", 0.2121, 0.7105, 0.7512], ["Al", 0.637, 0.0682, 0.6628], ["O", 0.9874, 0.9803, 0.6421], ["O", 0.8341, 0.6442, 0.6388], ["Al", 0.1566, 0.0544, 0.8195], ["O", 0.3484, 0.4838, 0.9108], ["N", 0.8342, 0.1625, 0.9599], ["O", 0.435, 0.9144, 0.7855], ["N", 0.4333, 0.4029, 0.7464], ["O", 0.8664, 0.1783, 0.8009], ["N", 0.4066, 0.8911, 0.7133], ["Al", 0.343, 0.895, 0.752], ["O", 0.6673, 0.948, 0.6855], ["O", 0.9863, 0.7611, 0.6874], ["O", 0.1426, 0.1584, 0.9128]]}, "definitions": "The barrier for holes is the channel's valence edge less the insulator's, and that for electrons is the insulator's conduction edge less the channel's. By our own rule, the glass's valence edge passes over one filled level for every 20 anions, which in oxides usually puts it 0.2 to 0.7 eV under the highest, and with nitrogen can put it further. Its conduction edge passes over up to as many empty levels that are spread over fewer than ten atoms.", "run_times": ["r²SCAN and HSE06 on the channel's crystal (8 atoms): 8 s on 16 vCPUs (Intel Xeon).", "melt, quench and vibrations of the glass with PET-MAD, 6 runs (118 atoms): 2,426 to 2,753 s each on 4 vCPUs (AMD EPYC).", "r²SCAN relaxation of the glass in the DFT code, 6 runs (118 atoms): 127 to 663 s each on 16 vCPUs (AMD EPYC, Intel Xeon).", "levels of the glass in the DFT code, once with HSE06 and twice with dielectric-dependent PBE0, 6 runs (118 atoms): 351 to 636 s each on 16 vCPUs (AMD EPYC, Intel Xeon).", "melt and quench of the insulator on the channel with PET-MAD, 10 runs (284 atoms): 878 to 2,027 s each on 16 vCPUs (AMD EPYC, Intel Xeon).", "r²SCAN relaxation of the stack in the DFT code, 10 runs (380 atoms): 196 to 618 s each on 16 vCPUs (AMD EPYC, Intel Xeon)."]}